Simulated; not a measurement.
{"formula": "Sc2HfAlN", "space_group": "P4/mmm", "property": "electric field gradients and quadrupole couplings", "method": {"name": "r²SCAN", "program": "dft", "known_error": "In our tests on 74 crystals, 83 quadrupole couplings of various elements lay typically 10% from the measured ones, and within 25% four times in five, though small ones can be far off."}, "notes": ["The gradients are for atoms at rest. Vzz is the tensor's principal value of largest size. A coupling is the size of eQVzz/h, for the isotope's tabulated quadrupole moment Q (Stone, IAEA, INDC(NDS)-0833, 2021).", "Spin–orbit coupling is left out, which can move the gradients at and beside Hf. In our tests it moved some heavy elements' by next to nothing, and Bi's in Bi₂Se₃ by over half."], "caution": "Some of these results are doubtful; see the notes after them.", "structure": {"cell": {"a": 4.387, "c": 4.389}, "sites": [["Sc", "2e", 0, 0.5, 0.5], ["Hf", "1a", 0, 0, 0], ["Al", "1c", 0.5, 0.5, 0], ["N", "1b", 0, 0, 0.5]], "relaxed_in": "r²SCAN", "starting_structure": "a calculated one from the Alexandria database"}, "values": {"sites": {"Sc": {"Vzz_1e21_V_per_m2": -7.11, "asymmetry": 0.3, "isotope": "45Sc", "quadrupole_coupling_size_MHz": 37.8, "highest_NQR_line_MHz": 8.02}, "Hf": {"Vzz_1e21_V_per_m2": -46.8, "asymmetry": 0.0, "isotope": "177Hf", "quadrupole_coupling_size_MHz": 3810, "highest_NQR_line_MHz": 816}, "Al": {"Vzz_1e21_V_per_m2": -0.05, "asymmetry": 0.0, "Vzz_axis": "along c", "isotope": "27Al", "quadrupole_coupling_size_MHz": 0.189, "highest_NQR_line_MHz": 0.057}, "N": {"Vzz_1e21_V_per_m2": -0.55, "asymmetry": 0.0, "isotope": "14N", "quadrupole_coupling_size_MHz": 0.274, "highest_NQR_line_MHz": 0.205}}}, "ground_state": {"method": "r²SCAN", "program": "dft", "energy_above_hull_meV_per_atom": 63, "magnetic_order": "none"}, "notes_on_the_results": {"notes": ["By Löwdin's projections, Al's p orbital along the axis of Vzz holds 0.94 electrons, and the two across it 0.91 each on average. These counts move charge from anions to cations, so they compare only between sites with like neighbours, and to about 0.03 electron. In our tests an imbalance of under 0.2 electron followed the gradient poorly.", "At Sc, Hf and N, a coarser mesh of k-points may change the gradient by up to a quarter, or by 0.04 × 10²¹ V/m² where it is small."]}, "run_times": {"this_property": ["r²SCAN single point with electric field gradients, 2 runs (5 atoms): 13 s (2,000 k-points) and 23 s (4,394 k-points) on 4 vCPUs (AMD EPYC).", "r²SCAN single point (5 atoms, 1,008 k-points): 12 s on 4 vCPUs (AMD EPYC).", "Together these used 3.2 vCPU-minutes."]}}